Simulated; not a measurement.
{"formula": "MgZnSe2", "space_group": "P3m1", "property": "refractive index and optical absorption", "method": {"name": "r²SCAN+rVV10 by independent particles, moved to HSE06's gap, without excitons, local fields, phonons or spin–orbit coupling", "program": "dft", "known_error": "In our tests on 54 crystals with direct gaps over 1.2 eV, it missed the refractive index measured below the gap by 3% on average, while Abbe numbers were about a quarter too high, and absorption near the edge was often only half the measured."}, "notes": ["The onsets share the error of HSE06's gap. In our tests on 150 semiconductors to which it gave 1 to 4 eV, HSE06 missed the measured gap by 0.3 eV on average, and was up to about 1 eV too narrow in ionic ones.", "The remaining notes are on the crystal's structure and ground state.", "The gap in r²SCAN+rVV10 is typically 20 to 30% too narrow, by our tests."], "caution": "Some of these results are doubtful; see the notes after them.", "structure": {"cell": {"a": 4.086, "c": 6.706}, "sites": [["Mg", "1a", 0, 0, 0], ["Zn", "1b", "1/3", "2/3", 0.4989], ["Se", "1a", 0, 0, 0.6157], ["Se", "1b", "1/3", "2/3", 0.1341]], "relaxed_in": "r²SCAN+rVV10", "starting_structure": "a calculated one from the Open Quantum Materials Database"}, "values": {"refractive_index_at_long_wavelengths": 2.27, "electronic_permittivity": 5.16, "refractive_index_at_589_nm": 2.39, "refractive_index_at_589_nm_by_polarisation": {"across c": 2.4, "along c": 2.38}, "birefringence_at_long_wavelengths": 0.006, "birefringence_at_589_nm": 0.019, "abbe_number": 12, "onset_of_direct_absorption_at_1_per_μm_eV": 2.81, "onset_above_band_gap_eV": 0.03, "onset_of_direct_absorption_at_10_per_μm_eV": 3.92, "direct_absorption_at_589_nm_per_μm": 0, "efficiency_of_an_ideal_solar_cell_0.5_μm_thick_by_direct_absorption_percent": 6.8}, "ground_state": {"method": "r²SCAN+rVV10", "program": "dft", "energy_above_hull_meV_per_atom": 33, "magnetic_order": "none"}, "notes_on_the_results": {"notes": ["Every transition is moved up by 0.54 eV, which makes the least direct gap 2.78 eV, as in HSE06. That is also its band gap.", "The transition across r²SCAN+rVV10's least direct gap, at Γ, is allowed: its Kane energy 2|p|²/m is 8.17 eV, as a mean over polarisations (12 across c and 0.00 along c). That is summed over the 2 transitions within about 0.03 eV of the lowest. Another strong transition lies only 0.09 eV higher, and isn't counted.", "Some polarisation reaches 1 per μm at 2.79 eV, and at 2.89 eV all of them do, a spread of 0.10 eV. By axis, it is first reached at 2.79 eV across c and 2.89 eV along c.", "Up to 10 eV, the mean ε₂, smoothed, has peaks of 9.5 at 6.1 eV and 8.8 at 7.8 eV.", "Sunlight (AM1.5G) offers 3.3 mA/cm² above the band gap of 2.78 eV, of which a film 500 nm thick on a mirror, with no reflection at its front, absorbs 3.0. With only the radiative loss of a perfect absorber with that gap, a film's efficiency would be 6.8%.", "Spin–orbit coupling, which is left out, narrows the least direct gap by 0.14 eV, and may move the onsets by as much. The Abbe number would be lower, with the edge so near to blue light.", "The remaining notes are on the crystal's structure and ground state.", "Another structure of this formula, one from Alexandria in space group Pna2_1, lies 9 meV per atom below the crystal."]}, "run_times": {"this_property": ["HSE06 single point (4 atoms, 144 k-points): 8 s on 16 vCPUs (AMD EPYC).", "r²SCAN+rVV10 single point with independent-particle optics, 2 runs (4 atoms, 240 k-points): 13 s (1 k-point for the optics, 8 empty bands) and 95 s (19 empty bands) on 4 vCPUs (AMD EPYC).", "Together these used 9.3 vCPU-minutes."]}}